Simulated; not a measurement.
{"title": "NF₃ breaking its N–F bond, on bare monoclinic WO₃(001)", "sort": "an etchant's dissociation", "process": "chemical etching, by neutral molecules or atoms in a vacuum, with no ions, light or solvent", "equation": "the surface + NF₃(g) → F (on 1 W) + NF₂ (on 1 O)", "notation": "A star marks an atom that is bound to the rest of the solid, a dot a dangling bond, and (g) one molecule or atom in the gas.", "surface": "bare monoclinic WO₃(001).", "molecules": ["NF₃, nitrogen trifluoride"], "series": [{"series": "A molecule breaks one of its bonds on a bare surface (the surface: bare monoclinic WO₃(001))", "what_changes": "the etchant", "here": "NF₃"}, {"series": "A molecule breaks one of its bonds on a bare surface (the etchant: NF₃)", "what_changes": "the surface and its site", "here": "bare monoclinic WO₃(001)"}], "method": {"slab": "The slab was cut from the bulk crystal, with 4 layers of octahedra, of which the lowest 2 are held. Half of the outer W keep their upright O. Its back is bare and relaxed. For this record DFT relaxed all but the 64 held atoms of the slab's 128 (W₃₂O₉₆), in a periodic cell of 10.42 by 10.42 Å at 90° (1.08 nm²) that is 30 Å high.", "dft": "Plane-wave PAW DFT, with a cutoff of 570 eV (around which the plane waves fade out), a 2×2 mesh of k-points shifted from Γ by 0.5 and 0.5 of a step, Gaussian smearing of 0.01 eV and a dipole correction. Each gas is one molecule in a box, at the same cutoff. Structures were converged on r²SCAN+rVV10's own forces, to 0.03 eV/Å unless a doubt says otherwise, by our optimiser, in which a learned potential only chooses the next point. Each energy is then a single point with a search for lower electronic states, magnetic ones included. The values in HSE06-D3(BJ), rev-vdW-DF2, RPBE and ωB97M-V are such single points on r²SCAN+rVV10's structures, and not those methods' own minima or saddles. RPBE has no dispersion term, so can put a state that dispersion binds, as it does a large adsorbed molecule, far too high.", "search": "Paths were searched with the potential PET-MAD (PET-MAD-S 1.6, learned from r²SCAN without spin), with D3(BJ) added. From 9 choices of reacting atoms it relaxed 112 poses with the bonds half made, tried to climb from 16 of them to saddles, and drove the bonds from 10 other starts, and found 17 paths, repeats included. 4 of the lowest paths were then tried in DFT. The record gives one that runs downhill from the gas if there is one, and otherwise the lowest, preferring those without side reactions. Each saddle has a negative curvature in DFT, and was followed down on both sides. A lower path, or another reaction altogether, may exist. Any barrier between the gas and the path's start wasn't searched for in DFT. Beside those counts, a second search from 40 new starts, with another learned potential, offered DFT one further path. The path that is given came from it. The lowest product was sought from poses of the whole gas, and then by 640 relaxations in another learned potential, with the fragments set down at random sites or as in like cases' products. DFT relaxed 4 of the forms that those searches gave. The times that are listed leave out those searches' runs on the potentials.", "zero_point_terms": "They are harmonic, from the vibrations of 12 atoms at and around the reacting bonds, with all the others held.", "warnings": "The optimiser's points go through the program's interface for dynamics, which can warn of a trajectory's energy whenever the search jumps to an unrelated structure. A real change of electronic state at a given structure shows against its single point, and is then listed as a doubt."}, "known_errors": ["This sort of step hasn't been checked against measurements. Where 17 saddles from the same search were set against experiments, mostly for small molecules on silicon and metals, r²SCAN+rVV10's energy from the gas was off by 0.38 eV on average (70% of their mean size), and too low in 16.", "In a random 44 steps with a whole barrier, a harder search from another seed moved that by a mean 0.04 eV (3%), and lowered no highest saddle by over 0.05 eV, but in two it found only a barrier 0.3 or 0.5 eV (5 or 48%) higher. Of eight with a partial or stray path, it lowered one by 1.05 eV (75% of those barriers' mean). Of 11 with no barrier, it gave a saddle in one. ", "Energies are electronic ones, extrapolated to no smearing, with no zero-point, thermal or entropy terms and no spin–orbit coupling. They hold for this slab and coverage, and the slab's size wasn't varied for this case.", "The usual search tries only some starts, at nearby pairs of sites, so for a dissociation it can miss a much easier route, such as an attack from another side or by a farther atom."], "doubts": ["The crystal's relaxed lattice is up to 2.5% from the measured one (Acta Cryst. B 25, 1420), and the slab's W planes lie 3 to 4% further apart than in that relaxed crystal.", "Some of these results are doubtful; see the notes after them."], "reacting_bonds": {"mechanism_searched": "One N–F bond parts. The halves were drawn towards open atoms of the surface, but are free to end anywhere, or to part further.", "site_and_mechanism": "with F drawn to W and N to O", "bonds_to_break": ["F130–N129"], "pairs_that_the_search_drew_together": ["W107–F130", "O128–N129"]}, "outcome": "One saddle was found on the path. The lowest product found with no other bond of the gas parted is another form of F (on 1 W) + NF₂ (on 1 O). At another site the product's fragments didn't hold, but parted further as DFT relaxed them, for a reaction energy of -2.11 eV in r²SCAN+rVV10.", "values": [{"quantity": "barrier", "definition": "The energy of the saddle less that of the adsorbed complex. The path itself starts 0.09 eV above the latter, and no barrier between those two was calculated.", "eV": {"r²SCAN+rVV10": 0.76, "HSE06-D3(BJ)": 1.45, "rev-vdW-DF2": 0.62, "RPBE": 0.81, "ωB97M-V": 1.35}, "agreement": "The slab's 4 methods with dispersion span 0.83 eV, or 109% of r²SCAN+rVV10's value.", "zero_point_term_to_add_eV": {"r²SCAN+rVV10": -0.04}}, {"quantity": "saddle's energy from the gas", "definition": "The energy of the saddle less that of the reactants apart. It's negative where the saddle lies below the gas's level.", "eV": {"r²SCAN+rVV10": 0.25, "HSE06-D3(BJ)": 1.1, "rev-vdW-DF2": 0.31, "RPBE": 1.14, "ωB97M-V": 0.88}, "agreement": "The slab's 4 methods with dispersion agree on the sign, and span 0.85 eV, or 340% of r²SCAN+rVV10's value. RPBE, without dispersion, has the same sign as r²SCAN+rVV10.", "zero_point_term_to_add_eV": {"r²SCAN+rVV10": 0.01}}, {"quantity": "reverse barrier", "definition": "The energy of the saddle less that of the path's end.", "eV": {"r²SCAN+rVV10": 1.0, "HSE06-D3(BJ)": 1.35, "rev-vdW-DF2": 0.85, "RPBE": 0.79, "ωB97M-V": 1.43}, "agreement": "The slab's 4 methods with dispersion span 0.58 eV, or 58% of r²SCAN+rVV10's value.", "zero_point_term_to_add_eV": {"r²SCAN+rVV10": -0.03}}, {"quantity": "largest rise", "definition": "Each method's own largest rise from one state to a later one, between the reactants and the products, among the states that it calculated. In r²SCAN+rVV10 it's from the adsorbed complex to the saddle.", "eV": {"r²SCAN+rVV10": 0.76, "HSE06-D3(BJ)": 1.45, "rev-vdW-DF2": 0.62, "RPBE": 1.14, "ωB97M-V": 1.35}, "agreement": "The slab's 4 methods with dispersion span 0.83 eV, or 109% of r²SCAN+rVV10's value.", "zero_point_term_to_add_eV": {"r²SCAN+rVV10": -0.04}}, {"quantity": "adsorption energy", "definition": "The energy of the adsorbed complex less that of the reactants apart. It's negative where the gas binds, before it reacts. Only places near the reacting sites were searched.", "eV": {"r²SCAN+rVV10": -0.51, "HSE06-D3(BJ)": -0.35, "rev-vdW-DF2": -0.31, "RPBE": 0.33, "ωB97M-V": -0.47}, "agreement": "The slab's 4 methods with dispersion agree on the sign, and span 0.20 eV, or 39% of r²SCAN+rVV10's value. RPBE, without dispersion, has the opposite sign to r²SCAN+rVV10.", "zero_point_term_to_add_eV": {"r²SCAN+rVV10": 0.05}}, {"quantity": "reaction energy", "definition": "The energy of the path's end less that of the reactants apart. It's negative where the step releases energy. The product is the minimum in which this path ends, and may not be the lowest.", "eV": {"r²SCAN+rVV10": -0.74, "HSE06-D3(BJ)": -0.25, "rev-vdW-DF2": -0.54, "RPBE": 0.35, "ωB97M-V": -0.55}, "agreement": "The slab's 4 methods with dispersion agree on the sign, and span 0.49 eV, or 66% of r²SCAN+rVV10's value. RPBE, without dispersion, has the opposite sign to r²SCAN+rVV10.", "zero_point_term_to_add_eV": {"r²SCAN+rVV10": 0.04}}, {"quantity": "reaction energy to the lowest product found", "definition": "The energy of the same bond's splitting, to the lowest product of a separate search over sites and conformers, which a learned potential proposed and DFT relaxed. No path to that product was calculated. This case's series take this value. In it N129 is bonded to O126, F131 and F132; F130 is bonded to W107. r²SCAN+rVV10 chose that product, and in RPBE the record's other one is lower.", "eV": {"r²SCAN+rVV10": -0.93, "HSE06-D3(BJ)": -0.35, "rev-vdW-DF2": -0.66, "RPBE": 0.54, "ωB97M-V": -0.75}, "agreement": "The slab's 4 methods with dispersion agree on the sign, and span 0.58 eV, or 62% of r²SCAN+rVV10's value. RPBE, without dispersion, has the opposite sign to r²SCAN+rVV10."}], "rate_constants": {"about": "log₁₀ of rates in s⁻¹ over one saddle at one site, by harmonic transition-state theory. Each takes its method's energies, and r²SCAN+rVV10's quantum vibrations of the atoms that the zero-point terms cover, with those under 50 cm⁻¹ raised to that. The spread is that of the methods with dispersion. It isn't the whole error, since tunnelling, other paths, anharmonic motion and the other atoms' entropy are left out. None is given where a barrier is too low for the theory, or from a molecule that the method binds by under 3kT. They haven't been checked against measurements, and aren't rates of growth or etching.", "tables": [{"of": "From the gas over the saddle. It's for a free site and an ideal gas at 1 Torr, and holds while adsorbed molecules mostly desorb again. None is given where they would mostly fill the site.", "rates": [{"celsius": 25, "log10_per_second": {"r²SCAN+rVV10": -4.0, "HSE06-D3(BJ)": -18.3, "rev-vdW-DF2": -4.9, "RPBE": -19.0, "ωB97M-V": -14.6}, "spread_in_decades": 14.3}, {"celsius": 250, "log10_per_second": {"r²SCAN+rVV10": -1.7, "HSE06-D3(BJ)": -9.9, "rev-vdW-DF2": -2.3, "RPBE": -10.3, "ωB97M-V": -7.8}, "spread_in_decades": 8.2}, {"celsius": 600, "log10_per_second": {"r²SCAN+rVV10": -0.4, "HSE06-D3(BJ)": -5.2, "rev-vdW-DF2": -0.7, "RPBE": -5.5, "ωB97M-V": -4.0}, "spread_in_decades": 4.8}]}, {"of": "From the adsorbed complex over the saddle. The molecule can desorb instead, so this doesn't rank gases by how readily they react.", "rates": [{"celsius": 25, "log10_per_second": {"r²SCAN+rVV10": -0.1, "HSE06-D3(BJ)": -11.7, "rev-vdW-DF2": 2.3, "RPBE": null, "ωB97M-V": -10.1}, "spread_in_decades": 14.0}, {"celsius": 250, "log10_per_second": {"r²SCAN+rVV10": 5.2, "HSE06-D3(BJ)": -1.4, "rev-vdW-DF2": 6.6, "RPBE": null, "ωB97M-V": -0.4}, "spread_in_decades": 8.0}, {"celsius": 600, "log10_per_second": {"r²SCAN+rVV10": 8.1, "HSE06-D3(BJ)": 4.2, "rev-vdW-DF2": 8.9, "RPBE": null, "ωB97M-V": 4.7}, "spread_in_decades": 4.7}]}, {"of": "Backwards from the path's end over the saddle.", "rates": [{"celsius": 25, "log10_per_second": {"r²SCAN+rVV10": -4.1, "HSE06-D3(BJ)": -10.1, "rev-vdW-DF2": -1.6, "RPBE": -0.6, "ωB97M-V": -11.5}, "spread_in_decades": 9.9}, {"celsius": 250, "log10_per_second": {"r²SCAN+rVV10": 3.1, "HSE06-D3(BJ)": -0.3, "rev-vdW-DF2": 4.5, "RPBE": 5.0, "ωB97M-V": -1.2}, "spread_in_decades": 5.7}, {"celsius": 600, "log10_per_second": {"r²SCAN+rVV10": 6.9, "HSE06-D3(BJ)": 4.9, "rev-vdW-DF2": 7.8, "RPBE": 8.1, "ωB97M-V": 4.4}, "spread_in_decades": 3.4}]}]}, "notes": ["HSE06-D3(BJ)'s values are less sure, since the program warned of the surface before the step, the saddle, the path's end and the adsorbed complex (dispersion reference change).", "D3's coefficients for W switch near these structures, by a step of about 0.15 eV for each such atom, so HSE06-D3(BJ)'s values, and any that build on them, are less sure."], "states": {"about": "All of these are r²SCAN+rVV10's, unless a key names another method. An atom's number is its place in the cell, and a bonded neighbour is any atom within about 1.3 times the sum of the covalent radii, which at a saddle can be a mere contact. Energies count from the surface before the step, with any arriving gas far away. An imaginary wavenumber is from DFT's curvature along a direction that the optimiser's model gave, so its size is a lower limit. A slab's gap and edges are those of the whole thin slab at its k-points, surface states and underside included, so they aren't the material's own. Those points omit Γ, so they can overstate even the slab's gap, and serve only to compare states. Where a molecule has no bound empty level, its LUMO is a state of its box. The dipole is the whole cell's, and is positive where its positive end is on top.", "in_order": [{"state": "the surface before the step", "is": "a minimum", "bonded_neighbours_Å": {"W107": "O95 1.73, O101 1.85, O121 1.87, O105 1.90, O123 1.92", "O128": "W116 1.69"}, "bader_charges_e": {"W107": 3.13, "O128": -0.79}, "gap_eV": {"r²SCAN+rVV10": 2.05, "HSE06-D3(BJ)": 2.95}, "band_edges_from_the_vacuum_eV": {"r²SCAN+rVV10": {"highest_filled": -8.37, "lowest_empty": -6.32}, "HSE06-D3(BJ)": {"highest_filled": -9.12, "lowest_empty": -6.17}}, "dipole_e_Å": -0.01}, {"state": "the arriving gas", "is": "a molecule of NF₃", "lengths_Å": {"F130–N129": 1.38}, "bonded_neighbours_Å": {"N129": "F131 1.38, F132 1.38, F130 1.38", "F130": "N129 1.38"}, "bader_charges_e": {"N129": 0.88, "F130": -0.29}, "homo_lumo_gap_eV": {"r²SCAN+rVV10": 8.08, "HSE06-D3(BJ)": 9.71}}, {"state": "the adsorbed complex", "is": "a minimum off the path, the lowest that was found with the gas whole, which may lie at another site", "energy_eV": -0.51, "lengths_Å": {"F130–N129": 1.37, "N129–W109": 2.65, "F131–W109": 3.42}, "bonded_neighbours_Å": {"W109": "O93 1.73, O112 1.85, O120 1.87, O104 1.90, O113 1.92", "N129": "F132 1.36, F130 1.37, F131 1.37", "F130": "N129 1.37", "F131": "N129 1.37"}, "bader_charges_e": {"W109": 3.13, "N129": 0.82, "F130": -0.27, "F131": -0.27, "sum over the atoms from the gas": 0.02}, "gap_eV": {"r²SCAN+rVV10": 2.06, "HSE06-D3(BJ)": 2.96}, "dipole_e_Å": 0.12}, {"state": "the path's start", "is": "a minimum", "energy_eV": -0.42, "lengths_Å": {"F130–N129": 1.47, "W107–F130": 2.51, "O128–N129": 3.36}}, {"state": "the saddle", "is": "a saddle", "energy_eV": 0.25, "lengths_Å": {"F130–N129": 2.05, "W107–F130": 2.07, "O128–N129": 2.05}, "imaginary_wavenumber_per_cm": 222, "bonded_neighbours_Å": {"W107": "O95 1.76, O105 1.84, O101 1.85, O123 1.94, O121 1.99, F130 2.07", "O128": "W116 1.76", "N129": "F131 1.32, F132 1.32", "F130": "W107 2.07"}, "bader_charges_e": {"W107": 3.21, "O128": -0.8, "N129": 0.9, "F130": -0.61, "sum over the atoms from the gas": -0.17}, "gap_eV": {"r²SCAN+rVV10": 1.49, "HSE06-D3(BJ)": 2.46}, "dipole_e_Å": 0.31}, {"state": "the path's end", "is": "a minimum", "energy_eV": -0.74, "lengths_Å": {"F130–N129": 3.24, "W107–F130": 1.9, "O128–N129": 1.38}, "bonded_neighbours_Å": {"W107": "O95 1.79, O105 1.82, O101 1.89, O123 1.93, O121 2.06, F130 1.90", "O128": "N129 1.38, W116 1.92", "N129": "O128 1.38, F132 1.39, F131 1.41", "F130": "W107 1.90"}, "bader_charges_e": {"W107": 3.24, "O128": -0.71, "N129": 0.76, "F130": -0.65, "sum over the atoms from the gas": -0.49}, "gap_eV": {"r²SCAN+rVV10": 1.89, "HSE06-D3(BJ)": 2.87}, "dipole_e_Å": -0.32}]}, "structures": {"about": "Positions in Å of the reacting groups and the atoms that hold them, with the vacuum along +z. The minima and saddles are r²SCAN+rVV10's. The slab is periodic in its plane, so two bonded atoms may be printed a cell apart.", "the path's start": "O95 9.04 6.13 17.75; O101 10.85 7.30 19.56; O105 10.58 4.70 19.63; W107 9.40 6.16 19.44; W116 6.81 8.78 20.18; O121 8.28 7.56 20.03; O123 8.05 4.97 20.12; O128 6.55 8.68 21.84; N129 8.67 6.24 22.75; F130 9.87 6.16 21.91; F131 9.00 7.26 23.56; F132 8.86 5.15 23.54", "the saddle": "O95 9.15 6.08 17.77; O101 10.92 7.29 19.47; O105 10.62 4.60 19.55; W107 9.52 6.07 19.48; W116 6.91 8.74 20.07; O121 8.32 7.62 19.85; O123 8.01 5.00 20.03; O128 6.74 8.49 21.81; N129 8.24 7.19 22.33; F130 9.79 6.13 21.53; F131 8.95 7.95 23.14; F132 7.69 6.31 23.14", "the path's end": "O95 9.13 6.13 17.76; O101 10.92 7.32 19.40; O105 10.66 4.57 19.41; W107 9.56 6.02 19.50; W116 6.94 8.75 19.86; O121 8.29 7.59 19.89; O123 8.02 4.94 19.97; O128 6.51 8.55 21.72; N129 7.20 7.68 22.54; F130 9.80 6.14 21.38; F131 8.35 8.41 22.90; F132 6.46 7.73 23.71"}, "notes_on_the_results": {"doubts": ["The program warned of the lowest product in HSE06-D3(BJ) (dispersion reference change)."]}, "run_times": ["search for the step's paths with the learned potential PET-MAD and D3(BJ) (132 atoms): 2,615 s on 16 vCPUs (AMD EPYC).", "starts for a second search with the learned potential PET-MAD and D3(BJ) (132 atoms): 682 s on 8 vCPUs (AMD EPYC).", "searches for saddles and their ends with a learned potential, and not DFT (132 atoms): 82 s on one shared H100.", "single points on a second search's paths with the learned potential PET-MAD and D3(BJ) (132 atoms): 188 s on 4 vCPUs (AMD EPYC).", "r²SCAN+rVV10 relaxation, with the learned potential PET-MAD choosing the steps, 9 runs (128 to 132 atoms): 145 to 1,446 s each on 16 vCPUs (AMD EPYC, AMD EPYC 9755, Intel Xeon, Intel Xeon 6975P-C).", "r²SCAN+rVV10 single point, with a search for lower electronic states, 12 runs (128 to 132 atoms): 276 to 1,029 s each on 16 vCPUs (AMD EPYC, AMD EPYC 9755, Intel Xeon).", "r²SCAN+rVV10 relaxation of a molecule in the DFT code, with the learned potential PET-MAD choosing the steps (4 atoms): 17 s on 8 vCPUs (AMD EPYC).", "r²SCAN+rVV10 single point of a molecule in the DFT code, with a search for lower electronic states (4 atoms): 14 s on 8 vCPUs (AMD EPYC).", "r²SCAN+rVV10 search for saddles and their ends in the DFT code, with the learned potential PET-MAD choosing the steps (132 atoms): 5,535 s on 16 vCPUs (Intel Xeon).", "rev-vdW-DF2 single point, with a search for lower electronic states, 2 runs (128 to 132 atoms): 134 to 227 s each on 16 vCPUs (AMD EPYC 9755, AMD EPYC 9R45).", "RPBE single point, with a search for lower electronic states, 2 runs (128 to 132 atoms): 279 to 326 s each on 16 vCPUs (AMD EPYC, AMD EPYC 9755).", "HSE06-D3(BJ) single point, with a search for lower electronic states (132 atoms): 44 s on one H100.", "ωB97M-V single point, with a search for lower electronic states, 2 runs (128 to 132 atoms): 95 to 106 s each on one H100.", "rev-vdW-DF2 single point of a molecule in the DFT code, with a search for lower electronic states (4 atoms): 11 s on 8 vCPUs (AMD EPYC).", "RPBE single point of a molecule in the DFT code, with a search for lower electronic states (4 atoms): 6 s on 8 vCPUs (AMD EPYC).", "HSE06-D3(BJ) single point of a molecule in the DFT code, with a search for lower electronic states (4 atoms): 12 s on 8 vCPUs (AMD EPYC).", "ωB97M-V single point of a molecule in the DFT code, with a search for lower electronic states (4 atoms): 63 s on 8 vCPUs (AMD EPYC).", "HSE06-D3(BJ) single point, with a search for lower electronic states (128 atoms): 2,404 s on 16 vCPUs (Intel Xeon).", "a run of the DFT code that needed more memory (128 atoms): 2,837 s on 16 vCPUs (Intel Xeon).", "rev-vdW-DF2 single points on 3 structures in the DFT code, with a search for lower electronic states (132 atoms): 369 s on 16 vCPUs (AMD EPYC).", "RPBE single points on 3 structures in the DFT code, with a search for lower electronic states (132 atoms): 396 s on 16 vCPUs (AMD EPYC).", "HSE06-D3(BJ) single points on 3 structures in the DFT code, with a search for lower electronic states (132 atoms): 108 s on one H100.", "ωB97M-V single points on 3 structures in the DFT code, with a search for lower electronic states (132 atoms): 315 s on one H100.", "r²SCAN+rVV10 force constants by finite differences in the DFT code, 4 runs (128 to 132 atoms): 991 to 3,475 s each on 16 vCPUs (AMD EPYC, Intel Xeon).", "r²SCAN+rVV10 force constants by finite differences in the DFT code (4 atoms): 47 s on 8 vCPUs (AMD EPYC)."]}